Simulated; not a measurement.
{"series": "Guests put into the same voids of amorphous Ta₃₆Si₁₄N₅₀, in which only the guest changes", "guest": "Al", "host": "amorphous Ta₃₆Si₁₄N₅₀", "what": "One extra Al atom, put in turn into each cell's roomiest void and the roomiest that lies 4.5 Å or more from that, and the lowest way that was found out of the place in which it comes to rest. That can be the site of a host atom, which it has pushed away. These are single hops, often uphill or with neighbours moving too, and not a path across the film.", "method": "Plane-wave PAW DFT in our DFT code, in neutral cells at the host's own lattice, with a Gaussian smearing of 0.1 eV and no vibrational terms. r²SCAN relaxed the atoms to about 0.025 eV/Å, and ran climbing-image elastic bands to 0.06, at the one k-point (¼, ¼, ¼) and without the program's default test that a top has only one unstable direction. Its energies are single points with a search for lower electronic states, on a shifted 2×2×2 mesh, with a smooth cutoff centred on 510 eV, and are extrapolated to no smearing. PBEsol and RPBE have the same structures, scaled to the host's volume in that functional, with no relaxation or search of their own, so a very low barrier can come out negative. They start from r²SCAN's state, or for a foreign guest from V to Ni afresh, with a moment on it.", "search": "The learned potential PET-MAD-S 1.6 let the guest fall, up to six times, to any lower state that it found within 2 Å or behind a barrier under 0.3 eV. It then pulled it in up to 16 directions until it rested in a well 2 Å or more away, and relaxed up to six of those paths. r²SCAN ran up to four of the lowest. From r²SCAN's start, another learned potential then made bands to up to 32 points around the guest, and r²SCAN ran up to three of the lowest. Where r²SCAN met a lower start, both searches proposed again from there, for up to six rounds in all. r²SCAN's lowest band from the last start that moves the guest 1.8 Å or more is given, with any that ends in a well preferred. In 1 of the voids a lower site or path from a second search for this guest was tried too, with more rounds from any lower start. Most other guests had no second search.", "definitions": "The solution energy is the cell's with the guest, less the host's and that of an atom of the guest's element. Where the host relaxed to a lower state once the guest was taken out, that state is the reference (host_settled_by_eV). The barrier is the path's top over its start, and the top over the element is the sum of those two. Any settling of the glass along the path counts in its top and end. Where the guest's resting place includes the chief moves of a still lower state, which the same cell reached once a guest was taken out in another run, that one is the reference (host_settled_in_another_run_by_eV). An element's reference is its crystal, relaxed in each functional: face-centred cubic Al. A rate is (kT/h) exp(−barrier/kT), with that prefactor assumed, for a guest that is already at the start. It ignores the hop back, and so is no rate of diffusion. Neighbours lie within 0.45 Å of the sum of the two covalent radii. Charges and volumes are Bader's, and are null where the program warned of unstable basins at or beside the guest, and for Be, whose charges proved erratic. Moments are Hirshfeld's, and in a host that is otherwise no magnet a small one on the cell alone may be an artefact. atoms_near lists those within 3.6 Å of the guest, by their x, y and z from it in Å. band is at the one k-point, and gives each image's distance of the guest from its start in Å, and its energy in eV. Of the other bands, an unfinished one was usually stopped as too high, so its top is no saddle, and one to no well ends under 0.05 eV below its top. band's_warnings are the program's own codes. estimated_change_at_a_relaxed_volume_eV comes from the pressures and the bulk modulus, and isn't included in any value.", "lab_check": "This missed its check. It rests on three loose measurements of Cu's activation energy, with a mark of 25% on average. The last probably includes the energy of solution, and our mean top over the element is 58% under it. We found no value that we could use for amorphous Ta–N, Ta–Si–N, Ti–Si–N, W–N or a carbide. In 32 scored cases in metallic glasses the same barrier was on average 53% off, and too low in all. So these single hops' barriers and rates shouldn't be taken for those of long-range diffusion. No solution energy was checked.", "known_errors": "Sites differ, so in nitrides and carbides a case's mean solution energy has a standard error of about 0.24 eV (34% of its typical size), and its mean barrier one of 0.23 eV (18%). In other hosts those are 0.16 eV (26%) and 0.18 eV (16%). A missed path leaves a barrier too high, and a missed site leaves a solution energy too high and usually its barrier too low. A settling of the glass that no run exposed counts as binding, and leaves a solution energy too low. The later rounds of the search lowered the first round's top by over 0.1 eV in 161 of 791 voids. In 5% of hops the motion across the top is chiefly the host's, so the barrier of the guest's own step may differ. In 15 cases, a search twice as hard from another seed moved 90 solution energies by a mean of 0.24 eV (31% of their mean size): 22 down and 14 up by over 0.1 eV, and at worst by 2.0. It moved 88 barriers by a mean of 0.29 eV (22% of their mean size): 22 down and 24 up by over 0.1 eV, and at worst by 2.5. It moved those 15 cases' mean barriers by a mean of 0.16 eV (12% of their mean size). Going from the one k-point to the mesh moved 1309 barriers of voids and vacancies by a mean of 0.05 eV (5% of their mean size), and a 3×3×3 mesh then moved 16 voids' barriers by a mean of 0.02 eV (1% of their mean size). VASP's r²SCAN, on the same structures, differed from 23 barriers by a mean of 0.005 eV (0.5% of their mean size). The test of a top's order left 13 voids' barriers unchanged, 12 of them in metallic glasses. Three more, in trial cells of nitrides, gave no comparison, as the repeat found a lower start. No larger cell was tried.", "the_host": {"cells": "3 periodic cells with no surface, chosen from four or five for a low energy and no strong Bragg peak, though so small a cell can be partly ordered or demixed. Learned potentials quenched them from the melt (NEP89, under 1 GPa, at about 500 K/ps; PET-MAD-S 1.6 at about 200 K/ps), with springs to keep hot anions from pairing. The learned PET-MAD-S 1.6 annealed each briefly and kept whichever of 320 or more local disturbances, swaps of unlike atoms among them, lowered it, and r²SCAN relaxed it to about zero stress. Such a glass can still settle further, and a deposited film can be more porous, less pure or crystalline.", "atoms_in_a_cell": {"N": 56, "Si": 16, "Ta": 40}, "in_r²SCAN_without_spin": {"density_g_cm3": 10.23, "one_cell's_rough_bulk_modulus_GPa": 190, "states_at_the_Fermi_level_per_eV_and_atom": 0.2}}, "over_the_voids": {"solution_energy_eV": {"count": 6, "mean": {"r²SCAN": -0.39, "PBEsol": -0.59, "RPBE": -0.13}, "r²SCAN's_range": [-1.03], "r²SCAN's_standard_error": 0.23, "methods'_agreement_beyond_0.05_eV": {"on_each_member's_sign": {"agree": 5, "disagree": 0, "too_close_to_tell": 1}, "on_each_pair's_order": {"agree": 12, "disagree": 1, "too_close_to_tell": 2}}}, "barrier_eV": {"count": 6, "mean": {"r²SCAN": 1.44, "PBEsol": 1.29, "RPBE": 1.28}, "r²SCAN's_range": [0.68, 2.39], "r²SCAN's_standard_error": 0.27, "methods'_agreement_beyond_0.05_eV": {"on_each_member's_sign": {"agree": 6, "disagree": 0}, "on_each_pair's_order": {"agree": 13, "disagree": 2}}}, "top_over_the_element_eV": {"count": 6, "mean": {"r²SCAN": 1.05, "PBEsol": 0.7, "RPBE": 1.14}, "r²SCAN's_range": [-0.35], "r²SCAN's_standard_error": 0.49, "methods'_agreement_beyond_0.05_eV": {"on_each_member's_sign": {"agree": 3, "disagree": 1, "too_close_to_tell": 2}, "on_each_pair's_order": {"agree": 14, "disagree": 0, "too_close_to_tell": 1}}}}, "voids": [{"cell": 1, "doubts": ["Some of these results are doubtful; see the notes after them."], "solution_energy_eV": {"r²SCAN": -0.48, "PBEsol": -0.49, "RPBE": -0.2}, "barrier_eV": {"r²SCAN": 0.83, "PBEsol": 0.42, "RPBE": 0.76}, "top_over_the_element_eV": {"r²SCAN": 0.35, "PBEsol": -0.07, "RPBE": 0.55}, "end_over_start_eV": {"r²SCAN": 0.73, "PBEsol": 0.44, "RPBE": 0.59}, "log10_of_the_hop's_rate_per_s": {"100 °C": {"r²SCAN": 1.7, "PBEsol": 7.2, "RPBE": 2.7, "spread": 5.5}, "400 °C": {"r²SCAN": 6.9, "PBEsol": 10.0, "RPBE": 7.5, "spread": 3.1}}, "host_settled_by_eV": {"r²SCAN": 0.54}, "in_r²SCAN": {"start's_distance_from_the_void_Å": 2.7, "at_the_start": {"neighbours": {"N": {"count": 4, "shortest_Å": 1.87, "mean_Å": 1.93}, "Si": {"count": 1, "shortest_Å": 2.42, "mean_Å": 2.42}, "Ta": {"count": 3, "shortest_Å": 2.83, "mean_Å": 3.06}}, "charge_e": 2.48, "volume_Å³": 4.1, "moment_μB": 0.0, "atoms_near": "N -1.44 0.02 1.20; N -0.22 -0.18 -1.90; N 1.62 1.06 0.22; N 0.17 -1.95 0.15; Si 0.50 -1.75 -1.59; Ta 0.68 2.30 1.51; Si -3.00 0.38 0.54; Ta -1.39 -2.07 1.80; N 2.19 -1.70 -1.40; N -0.78 3.07 0.28; Si 0.69 0.89 -3.03; Ta 3.24 -0.24 -0.35; N 3.09 -1.00 1.43"}, "host_atoms_displaced_over_1_Å_at_the_start": {}, "rise_in_the_cell's_pressure_on_insertion_GPa": 1.12, "estimated_change_at_a_relaxed_volume_eV": {"solution_energy": 0.0, "barrier": 0.0}, "at_the_top": {"neighbours": {"N": {"count": 4, "shortest_Å": 1.9, "mean_Å": 2.05}, "Si": {"count": 2, "shortest_Å": 2.68, "mean_Å": 2.69}, "Ta": {"count": 3, "shortest_Å": 2.82, "mean_Å": 3.11}}, "charge_e": 2.42, "volume_Å³": 4.8, "moment_μB": 0.0, "atoms_near": "N 1.02 -1.41 -0.78; N 0.62 1.46 1.11; N -1.74 0.50 0.96; N -1.36 -0.16 -1.87; Si -1.79 -1.09 1.68; Si -1.00 1.96 1.57; N -0.25 -1.46 2.31; Ta -2.12 1.54 -1.05; Si 2.03 -0.55 -1.99; N 1.15 0.87 -2.60; N -2.35 -1.86 0.16; Ta -1.37 -2.09 -1.94; Ta 2.10 0.74 2.50; Si 1.71 -2.95 -0.23; N -1.79 3.04 0.43"}, "moving_most_across_the_top": "the guest", "at_the_end": {"neighbours": {"N": {"count": 4, "shortest_Å": 1.97, "mean_Å": 2.0}, "Si": {"count": 1, "shortest_Å": 2.52, "mean_Å": 2.52}, "Ta": {"count": 4, "shortest_Å": 2.72, "mean_Å": 3.05}}, "charge_e": 2.4, "volume_Å³": 4.6, "moment_μB": 0.0}, "jump_Å": 2.76, "neighbours_left_behind": 7, "other_atoms_that_moved_over_1_Å": [], "band": [[0.0, 0.0], [0.9, 0.2], [1.0, 0.16], [1.0, 0.03], [1.5, 0.27], [2.2, 0.91], [2.8, 0.55], [2.8, 0.73]], "band's_warnings": ["neb_end_point"], "other_bands'_tops_eV": ["0.91", "2.06 (unfinished)", "2.12 (unfinished)", "2.34 (unfinished)"], "moved_with_spin": false, "rise_in_the_cell's_pressure_from_start_to_top_GPa": -0.92}, "notes_on_the_results": {"doubts": ["The host settled by 0.5 eV around this guest, so its cell is no longer quite the one that other guests met."]}}, {"cell": 1, "solution_energy_eV": {"r²SCAN": -1.03, "PBEsol": -1.09, "RPBE": -0.62}, "barrier_eV": {"r²SCAN": 0.68, "PBEsol": 0.71, "RPBE": 0.64}, "top_over_the_element_eV": {"r²SCAN": -0.35, "PBEsol": -0.37, "RPBE": 0.02}, "end_over_start_eV": {"r²SCAN": -0.02, "PBEsol": 0.23, "RPBE": -0.04}, "log10_of_the_hop's_rate_per_s": {"100 °C": {"r²SCAN": 3.7, "PBEsol": 3.3, "RPBE": 4.2, "spread": 0.9}, "400 °C": {"r²SCAN": 8.1, "PBEsol": 7.8, "RPBE": 8.4, "spread": 0.6}}, "host_settled_by_eV": {"r²SCAN": 0.19}, "in_r²SCAN": {"start's_distance_from_the_void_Å": 0.7, "at_the_start": {"neighbours": {"N": {"count": 5, "shortest_Å": 1.93, "mean_Å": 1.98}, "Si": {"count": 2, "shortest_Å": 2.71, "mean_Å": 2.71}, "Ta": {"count": 5, "shortest_Å": 2.95, "mean_Å": 3.05}}, "charge_e": 2.51, "volume_Å³": 3.6, "moment_μB": 0.0, "atoms_near": "N 0.62 -0.36 -1.79; N -1.66 0.12 0.99; N -0.42 1.77 -0.68; N 0.60 -1.48 1.11; N 1.93 0.71 0.63; Si 1.96 -0.62 1.76; Si 0.41 1.48 -2.24; N -2.36 -1.05 -1.35; Ta -0.74 -0.99 2.68; Ta 2.69 0.26 -1.33; Ta -0.80 -1.90 -2.27; Si -3.08 -0.23 0.02; Ta 1.31 2.82 0.08; Ta -1.29 1.91 2.11; N 1.14 -0.09 3.19; N 0.32 -3.21 -1.20; Ta -2.27 2.44 -1.00"}, "host_atoms_displaced_over_1_Å_at_the_start": {"N": 2}, "rise_in_the_cell's_pressure_on_insertion_GPa": 0.51, "estimated_change_at_a_relaxed_volume_eV": {"solution_energy": -0.01, "barrier": 0.0}, "at_the_top": {"neighbours": {"N": {"count": 3, "shortest_Å": 1.85, "mean_Å": 1.89}, "Si": {"count": 1, "shortest_Å": 2.64, "mean_Å": 2.64}, "Ta": {"count": 5, "shortest_Å": 2.75, "mean_Å": 2.95}}, "charge_e": 2.5, "volume_Å³": 3.8, "moment_μB": 0.0, "atoms_near": "N -0.05 0.87 -1.63; N 0.40 -0.70 1.70; N -0.48 -1.71 -0.77; N 1.33 1.77 0.85; N 2.24 -0.63 -0.69; N -2.00 0.96 1.03; Si 1.44 0.63 2.11; Ta 2.06 1.42 -1.15; Ta -1.55 -0.70 -2.21; Ta -0.58 -2.58 1.20; Ta -1.32 0.09 2.73; Si -0.32 2.63 -1.80; Ta 1.70 -2.71 -0.66; N -1.15 3.10 -0.25; N -3.07 0.15 -1.33; N -2.34 -1.57 1.96"}, "moving_most_across_the_top": "the guest", "at_the_end": {"neighbours": {"N": {"count": 4, "shortest_Å": 1.84, "mean_Å": 1.85}, "Si": {"count": 1, "shortest_Å": 2.75, "mean_Å": 2.75}, "Ta": {"count": 4, "shortest_Å": 2.68, "mean_Å": 2.79}}, "charge_e": 2.5, "volume_Å³": 3.4, "moment_μB": 0.0}, "jump_Å": 2.09, "neighbours_left_behind": 7, "other_atoms_that_moved_over_1_Å": [], "band": [[0.0, 0.0], [0.1, 0.08], [0.1, 0.1], [0.3, 0.18], [0.8, 0.56], [1.4, 0.75], [2.1, 0.02]], "other_bands'_tops_eV": ["0.75", "2.20", "2.32 (unfinished)", "3.04 (unfinished)", "3.37 (unfinished)"], "moved_with_spin": false, "rise_in_the_cell's_pressure_from_start_to_top_GPa": -0.17}}, {"cell": 2, "solution_energy_eV": {"r²SCAN": -0.36, "PBEsol": -0.84, "RPBE": -0.13}, "barrier_eV": {"r²SCAN": 1.87, "PBEsol": 1.77, "RPBE": 1.49}, "top_over_the_element_eV": {"r²SCAN": 1.52, "PBEsol": 0.93, "RPBE": 1.37}, "end_over_start_eV": {"r²SCAN": 1.73, "PBEsol": 1.74, "RPBE": 1.37}, "log10_of_the_hop's_rate_per_s": {"100 °C": {"r²SCAN": -12.4, "PBEsol": -11.0, "RPBE": -7.3, "spread": 5.1}, "400 °C": {"r²SCAN": -0.9, "PBEsol": -0.1, "RPBE": 2.0, "spread": 2.9}}, "host_settled_in_another_run_by_eV": {"r²SCAN": 0.96}, "in_r²SCAN": {"start's_distance_from_the_void_Å": 1.1, "at_the_start": {"neighbours": {"N": {"count": 5, "shortest_Å": 1.88, "mean_Å": 2.01}, "Si": {"count": 1, "shortest_Å": 2.74, "mean_Å": 2.74}, "Ta": {"count": 5, "shortest_Å": 2.89, "mean_Å": 3.01}}, "charge_e": 2.51, "volume_Å³": 3.8, "moment_μB": 0.0, "atoms_near": "N 0.21 1.05 -1.55; N 1.44 -0.99 0.82; N -0.17 1.30 1.46; N -1.12 -1.62 0.17; N -2.08 0.99 -0.31; Si -1.40 2.26 0.64; Ta 1.03 0.07 2.70; Ta 0.09 -2.42 1.64; Ta -1.59 0.66 -2.43; Ta -2.81 -0.54 1.18; Ta 3.10 0.21 0.55; N 2.79 0.17 -1.55; Ta 1.24 3.02 1.31; Ta -1.59 -2.88 -1.28; Ta 0.85 3.12 -1.52"}, "host_atoms_displaced_over_1_Å_at_the_start": {"N": 1, "Si": 1, "Ta": 1}, "rise_in_the_cell's_pressure_on_insertion_GPa": 0.67, "estimated_change_at_a_relaxed_volume_eV": {"solution_energy": -0.02, "barrier": -0.1}, "at_the_top": {"neighbours": {"N": {"count": 2, "shortest_Å": 1.85, "mean_Å": 1.89}, "Si": {"count": 2, "shortest_Å": 2.37, "mean_Å": 2.51}, "Ta": {"count": 4, "shortest_Å": 2.79, "mean_Å": 2.9}}, "charge_e": null, "moment_μB": 0.0, "atoms_near": "N -0.29 0.97 1.55; N -0.31 -1.59 1.06; Si -0.17 -0.05 -2.37; N 1.10 2.21 -0.86; Si 1.89 0.83 -1.65; Ta 1.20 -0.55 2.45; Ta -1.60 -0.47 2.31; Ta 1.41 2.17 1.27; N -1.81 -0.81 -2.20; Ta 1.31 -2.77 0.28; N -2.97 0.05 0.90; N 3.10 -0.16 -0.97; Ta -3.31 -0.89 -0.73"}, "moving_most_across_the_top": "N, 1.9 Å from the guest", "at_the_end": {"neighbours": {"N": {"count": 2, "shortest_Å": 1.88, "mean_Å": 1.93}, "Si": {"count": 2, "shortest_Å": 2.43, "mean_Å": 2.56}, "Ta": {"count": 4, "shortest_Å": 2.72, "mean_Å": 2.84}}, "charge_e": null, "moment_μB": 0.0}, "jump_Å": 2.92, "neighbours_left_behind": 8, "other_atoms_that_moved_over_1_Å": ["Si 1.2"], "band": [[0.0, 0.0], [0.0, 0.52], [0.0, 0.75], [0.2, 0.63], [0.9, 0.99], [1.3, 0.89], [1.6, 1.62], [2.2, 1.63], [2.4, 1.78], [2.8, 1.84], [2.9, 1.74]], "other_bands'_tops_eV": ["1.90", "3.94 (unfinished)", "3.98 (unfinished)"], "moved_with_spin": false, "rise_in_the_cell's_pressure_from_start_to_top_GPa": 1.27}}, {"cell": 2, "solution_energy_eV": {"PBEsol": 0.43, "RPBE": 0.77}, "barrier_eV": {"r²SCAN": 2.39, "PBEsol": 2.13, "RPBE": 1.99}, "top_over_the_element_eV": {"PBEsol": 2.55, "RPBE": 2.76}, "end_over_start_eV": {"PBEsol": -0.44, "RPBE": -0.65}, "log10_of_the_hop's_rate_per_s": {"100 °C": {"r²SCAN": -19.3, "PBEsol": -15.8, "RPBE": -14.0, "spread": 5.3}, "400 °C": {"r²SCAN": -4.7, "PBEsol": -2.8, "RPBE": -1.8, "spread": 2.9}}, "host_settled_in_another_run_by_eV": {"r²SCAN": 1.19}, "in_r²SCAN": {"start's_distance_from_the_void_Å": 0.2, "at_the_start": {"neighbours": {"N": {"count": 4, "shortest_Å": 1.8, "mean_Å": 1.91}, "Ta": {"count": 5, "shortest_Å": 2.84, "mean_Å": 3.08}}, "charge_e": 2.5, "volume_Å³": 3.6, "moment_μB": 0.0, "atoms_near": "N -1.35 -0.98 0.69; N 0.67 -0.94 -1.54; N 1.22 1.33 0.70; N -1.08 1.57 -0.55; N 1.22 -1.94 1.11; N 0.37 0.01 2.71; Ta 0.97 2.46 -1.04; Ta 2.22 -0.06 1.84; Si -0.77 -1.64 -2.25; Si -1.61 1.21 -2.17; N -2.06 -0.43 -2.21; Si -2.38 1.82 0.59; Ta -0.59 -2.99 0.79; N -1.72 1.66 2.18; Ta 2.15 -2.34 -0.68; Ta -1.63 -0.45 2.82; N -0.08 1.68 -2.87; N 2.39 1.26 -1.99; Si 3.24 0.11 -0.90; Ta 0.21 2.30 2.50; Ta -3.12 -1.39 -0.23"}, "host_atoms_displaced_over_1_Å_at_the_start": {"N": 4}, "rise_in_the_cell's_pressure_on_insertion_GPa": 0.66, "estimated_change_at_a_relaxed_volume_eV": {"solution_energy": 0.01, "barrier": -0.03}, "at_the_top": {"neighbours": {"N": {"count": 4, "shortest_Å": 1.95, "mean_Å": 1.99}, "Si": {"count": 3, "shortest_Å": 2.5, "mean_Å": 2.59}, "Ta": {"count": 3, "shortest_Å": 2.57, "mean_Å": 3.02}}, "charge_e": 2.19, "volume_Å³": 5.7, "moment_μB": 0.0, "atoms_near": "N 0.16 -0.06 -1.94; N -1.46 1.21 0.48; N 0.92 -1.77 -0.22; N 1.01 1.78 -0.16; Si -0.25 2.29 0.97; Si 0.59 1.58 -1.86; Ta -0.87 -2.28 0.79; N -2.38 -0.61 -1.12; Si 1.47 -1.32 -1.93; Si -2.77 0.97 -0.59; Ta 0.44 0.00 3.19; N -2.48 -1.38 1.55; N 0.36 -2.00 2.53; Ta -1.37 -1.49 -2.56; N 0.41 2.06 2.55"}, "moving_most_across_the_top": "Ta, 2.6 Å from the guest", "at_the_end": {"neighbours": {"N": {"count": 5, "shortest_Å": 1.92, "mean_Å": 1.96}, "Si": {"count": 1, "shortest_Å": 2.66, "mean_Å": 2.66}, "Ta": {"count": 3, "shortest_Å": 2.87, "mean_Å": 3.03}}, "charge_e": 2.51, "volume_Å³": 3.8, "moment_μB": 0.0, "cell's_moment_μB": 0.4}, "jump_Å": 3.22, "neighbours_left_behind": 8, "other_atoms_that_moved_over_1_Å": ["Ta 2.5", "N 1.6"], "band": [[0.0, 0.0], [0.1, 0.4], [0.4, 0.18], [0.5, 0.21], [0.7, 1.06], [1.4, 2.18], [1.9, 2.39], [2.2, 2.52], [2.7, 2.09], [3.2, 0.11], [3.2, -0.26]], "other_bands'_tops_eV": ["2.95", "3.05", "3.07", "3.42", "3.36 (unfinished)", "4.39 (unfinished)"], "moved_with_spin": false, "rise_in_the_cell's_pressure_from_start_to_top_GPa": 0.96}}, {"cell": 3, "solution_energy_eV": {"r²SCAN": -0.11, "PBEsol": -0.52, "RPBE": 0.04}, "barrier_eV": {"r²SCAN": 1.67, "PBEsol": 1.68, "RPBE": 1.67}, "top_over_the_element_eV": {"r²SCAN": 1.57, "PBEsol": 1.17, "RPBE": 1.71}, "end_over_start_eV": {"r²SCAN": 1.52, "PBEsol": 1.6, "RPBE": 1.55}, "log10_of_the_hop's_rate_per_s": {"100 °C": {"r²SCAN": -9.7, "PBEsol": -9.9, "RPBE": -9.7, "spread": 0.2}, "400 °C": {"r²SCAN": 0.6, "PBEsol": 0.5, "RPBE": 0.6, "spread": 0.1}}, "in_r²SCAN": {"start's_distance_from_the_void_Å": 0.7, "at_the_start": {"neighbours": {"N": {"count": 2, "shortest_Å": 1.86, "mean_Å": 1.9}, "Si": {"count": 1, "shortest_Å": 2.54, "mean_Å": 2.54}, "Ta": {"count": 4, "shortest_Å": 2.77, "mean_Å": 3.0}}, "charge_e": 1.76, "volume_Å³": 8.3, "moment_μB": 0.0, "atoms_near": "N 0.59 1.43 1.03; N -0.46 0.70 -1.74; Si -1.55 -1.08 1.71; Ta 0.60 -0.88 -2.56; N -0.28 -0.71 2.91; Ta -1.64 2.26 -1.21; Ta 2.54 -1.67 -0.41; Ta 1.64 0.43 2.61; N 2.38 -0.42 -2.01; N -1.01 -2.50 -1.67; Si -3.17 0.37 -0.25; N 1.18 -2.88 0.79; Si -0.34 -3.21 -0.13; Ta -0.27 2.84 2.14; N 2.29 2.41 -1.32"}, "host_atoms_displaced_over_1_Å_at_the_start": {"Ta": 1}, "rise_in_the_cell's_pressure_on_insertion_GPa": -0.12, "estimated_change_at_a_relaxed_volume_eV": {"solution_energy": 0.0, "barrier": 0.0}, "at_the_top": {"neighbours": {"N": {"count": 5, "shortest_Å": 1.84, "mean_Å": 1.98}, "Ta": {"count": 5, "shortest_Å": 2.55, "mean_Å": 2.73}}, "charge_e": 2.49, "volume_Å³": 3.5, "moment_μB": 0.0, "atoms_near": "N 0.29 -1.04 1.49; N -0.77 0.95 -1.38; N 1.68 -0.21 -0.91; N 0.34 1.57 1.19; N -2.06 0.55 0.83; Ta 2.20 0.12 1.28; Ta -2.40 -0.59 -0.91; Ta 0.55 -0.04 -2.71; Ta -0.70 0.30 2.66; N -1.19 -2.04 -1.55; Ta -1.51 2.49 0.27"}, "moving_most_across_the_top": "N, 2.8 Å from the guest", "at_the_end": {"neighbours": {"N": {"count": 5, "shortest_Å": 1.84, "mean_Å": 1.96}, "Ta": {"count": 5, "shortest_Å": 2.55, "mean_Å": 2.72}}, "charge_e": 2.47, "volume_Å³": 3.6, "moment_μB": 0.0}, "jump_Å": 2.75, "neighbours_left_behind": 5, "other_atoms_that_moved_over_1_Å": [], "band": [[0.0, 0.0], [0.6, 0.42], [1.3, 0.17], [1.5, 0.01], [1.6, 0.29], [2.0, 1.13], [2.3, 1.45], [2.7, 1.73], [2.8, 1.62]], "other_bands'_tops_eV": ["1.25 (to no well)", "2.46 (unfinished)", "2.74 (unfinished)", "2.09 (unfinished)"], "moved_with_spin": false, "rise_in_the_cell's_pressure_from_start_to_top_GPa": 0.36}}, {"cell": 3, "solution_energy_eV": {"r²SCAN": -0.92, "PBEsol": -1.02, "RPBE": -0.66}, "barrier_eV": {"r²SCAN": 1.19, "PBEsol": 1.0, "RPBE": 1.1}, "top_over_the_element_eV": {"r²SCAN": 0.27, "PBEsol": -0.02, "RPBE": 0.44}, "end_over_start_eV": {"r²SCAN": 1.01, "PBEsol": 0.8, "RPBE": 0.89}, "log10_of_the_hop's_rate_per_s": {"100 °C": {"r²SCAN": -3.2, "PBEsol": -0.7, "RPBE": -2.0, "spread": 2.5}, "400 °C": {"r²SCAN": 4.2, "PBEsol": 5.6, "RPBE": 4.9, "spread": 1.4}}, "in_r²SCAN": {"start's_distance_from_the_void_Å": 2.1, "at_the_start": {"neighbours": {"N": {"count": 3, "shortest_Å": 1.8, "mean_Å": 1.86}, "Si": {"count": 2, "shortest_Å": 2.49, "mean_Å": 2.57}, "Ta": {"count": 4, "shortest_Å": 2.77, "mean_Å": 3.0}}, "charge_e": 2.38, "volume_Å³": 4.4, "moment_μB": 0.0, "cell's_moment_μB": 0.3, "atoms_near": "N 0.00 -0.90 -1.56; N 0.85 -1.04 1.33; N -1.53 0.10 1.11; Si -0.47 -0.58 2.37; Si 0.84 2.44 -0.55; Ta -0.10 1.16 -2.51; Ta -1.84 2.20 -0.26; N -2.19 0.77 -1.83; Ta 1.78 -2.41 0.23; Si -2.66 -1.22 0.93; N 2.48 1.79 0.35; N -1.75 -2.62 0.68; Ta -1.94 -1.27 -2.41; N -0.10 0.84 3.31"}, "host_atoms_displaced_over_1_Å_at_the_start": {}, "rise_in_the_cell's_pressure_on_insertion_GPa": 1.0, "estimated_change_at_a_relaxed_volume_eV": {"solution_energy": -0.03, "barrier": 0.01}, "at_the_top": {"neighbours": {"N": {"count": 3, "shortest_Å": 1.79, "mean_Å": 1.83}, "Si": {"count": 3, "shortest_Å": 2.64, "mean_Å": 2.66}, "Ta": {"count": 4, "shortest_Å": 2.57, "mean_Å": 2.98}}, "charge_e": 2.44, "volume_Å³": 3.8, "moment_μB": 0.0, "atoms_near": "N -1.39 -0.78 0.82; N 0.30 0.88 -1.54; N 1.22 0.45 1.40; Ta 2.42 -0.79 0.37; N -1.19 1.92 1.26; Si -0.04 1.19 2.36; Si -2.33 0.61 1.09; Si 0.59 -2.64 -0.10; Ta -1.60 0.50 -2.42; Si -1.30 -2.16 -1.61; Ta -0.66 -2.09 2.19; Ta 1.45 0.07 -2.98; N -3.24 0.59 -0.38; N 2.90 -0.50 -1.59; N -0.83 -0.08 3.31; N -1.82 2.57 -1.72"}, "moving_most_across_the_top": "the guest", "at_the_end": {"neighbours": {"N": {"count": 3, "shortest_Å": 1.78, "mean_Å": 1.86}, "Si": {"count": 2, "shortest_Å": 2.53, "mean_Å": 2.62}, "Ta": {"count": 4, "shortest_Å": 2.55, "mean_Å": 2.9}}, "charge_e": 2.42, "volume_Å³": 3.8, "moment_μB": 0.0}, "jump_Å": 2.07, "neighbours_left_behind": 5, "other_atoms_that_moved_over_1_Å": [], "band": [[0.0, 0.0], [0.4, 0.33], [1.0, 0.47], [1.3, 0.79], [1.3, 0.97], [1.8, 1.18], [2.1, 0.98]], "other_bands'_tops_eV": ["2.51 (unfinished)", "2.57 (unfinished)", "3.28 (unfinished)"], "moved_with_spin": false, "rise_in_the_cell's_pressure_from_start_to_top_GPa": -0.31}}], "run_times": ["a search for paths on the learned potential PET-MAD-S 1.6 (113 atoms): 8,674 s on 16 vCPUs (AMD EPYC).", "r²SCAN relaxations and elastic bands in our DFT code, for a guest in a void, 16 runs (113 atoms): 27 to 211 s each on one H200.", "searches for saddles and their ends with a learned potential, and not DFT, 7 runs (113 atoms): 30 to 158 s each on one shared H100.", "a search for paths on the learned potential PET-MAD-S 1.6, 3 runs (113 atoms): 2,272 to 3,829 s each on 4 vCPUs (AMD EPYC).", "searches for lower electronic states, and single points in r²SCAN, PBEsol and RPBE, in our DFT code, 11 runs (112 to 113 atoms): 36 to 141 s each on one H200.", "r²SCAN relaxations and elastic bands in our DFT code, for a guest in a void (113 atoms): 71 s on one H100.", "searches for lower electronic states, and single points in r²SCAN, PBEsol and RPBE, in our DFT code, 2 runs (112 to 113 atoms): 43 to 118 s each on one H100.", "r²SCAN relaxation of an element's crystal in our DFT code (1 atoms): 6 s on 8 vCPUs (AMD EPYC).", "PBEsol relaxation of an element's crystal in our DFT code (1 atoms): 5 s on 8 vCPUs (AMD EPYC).", "RPBE relaxation of an element's crystal in our DFT code (1 atoms): 6 s on 8 vCPUs (AMD EPYC)."]}